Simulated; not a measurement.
{"formula": "LaIr4In", "space_group": "F-43m", "property": "optical response and colour of a metal", "method": {"name": "r²SCAN", "program": "dft", "known_error": "In our tests on 21 metals, its reflectance near 633 nm missed the measured one by 4 percentage points in the median, but by 19 to 28 in copper, TiN and AuAl₂, and in an earlier test by 38 in VN."}, "notes": ["The spectrum is that of independent particles, without local fields or spin–orbit coupling. The free electrons' damping isn't calculated, but taken as 0.1 eV. The transitions between bands are smeared by 0.1 eV, and their lifetimes, which would smooth peaks and dips, are left out.", "A reflectance is a flat surface's at normal incidence, and the colour is that of its mirror reflection in daylight. They and ε are means over polarisations. The film is free-standing and has that mean ε, and the sunlight is AM1.5G. The sphere is far smaller than the wavelength, and a value for a range is a mean over photon energy.", "r²SCAN misplaces the f levels of La, so the transitions from or to them are unreliable.", "The lowest plasmon is taken as the first energy at which ε₁ rises through zero with an ε₂ under 2, or under 5 if that zero is sharp. The strongest peak of energy loss can lie far higher. Over 8 eV ε₁ often grazes zero, so the plasmon can be many eV wide, and another zero could have counted. Its energy hasn't been tested against measurement."], "values": {"unscreened_plasma_energy_of_free_electrons_eV": 3.3, "lowest_plasmon_eV": 12.97, "interband_onset_eV": null, "reflectance_percent": {"450 nm": 57, "550 nm": 70, "633 nm": 68, "650 nm": 68}, "permittivity_at_633_nm": {"ε1": -8.8, "ε2": 42}, "interband_ε2": {"0.5 eV": 131, "0.75 eV": 54, "1 eV": 37, "1.25 eV": 31, "1.5 eV": 31, "2 eV": 40, "3 eV": 15, "5 eV": 10}, "plasmonic_quality_−ε1/ε2_at_633_nm": 0.21, "colour_CIELAB": {"L*": 86, "a*": -2, "b*": 9, "C*": 9}, "sunlight_absorbed_by_an_opaque_piece_percent": 36, "daylight_through_a_10_nm_film_percent": 14, "absorption_of_a_small_sphere_in_water_um2_per_um3": {"400 to 700 nm": 13, "700 to 1350 nm": 3.6}, "mean_interband_ε2_from_800_to_2500_nm": 48}, "structure": {"cell": {"a": 7.584}, "sites": [["La", "4a", 0, 0, 0], ["Ir", "16e", 0.6242, 0.6242, 0.6242], ["In", "4c", 0.25, 0.25, 0.25]], "relaxed_in": "r²SCAN", "starting_structure": "a calculated one from the Alexandria database"}, "ground_state": {"method": "r²SCAN", "program": "dft", "energy_above_hull_meV_per_atom": 109, "magnetic_order": "none"}, "notes_on_the_results": {"notes": ["The mean ε₁ first rises through zero at 1.16 eV, but with an ε₂ of 35 that is too damped to count as a plasmon. The lowest zero that is sharp, or has little loss, is the plasmon at 12.97 eV.", "Up to 8 eV, the mean ε₂ of the transitions between bands has a local peak of 50 at 1.8 eV. It is already over 1 at 0.3 eV, the lowest energy that is looked at, so no onset is given. A clear window, in which it stays under 1 just above the plasmon, is looked for only where the plasmon lies under 5 eV.", "The absorption of a small sphere of it in water has no strong, clear peak between 0.5 and 5 eV, but rises to 52 μm² per μm³ by 5 eV. The sphere's plasmon needs ε₁ near −3.5 and a small ε₂."]}, "run_times": {"this_property": ["r²SCAN single point with independent-particle optics (6 atoms, 8×8×8 k-mesh, 113 bands, k·p interpolation between the k-points): 29 s on 4 vCPUs (AMD EPYC)."]}}